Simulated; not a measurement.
{"formula": "LiHgCdF6", "space_group": "P312", "property": "band gap", "method": {"name": "HSE06, without phonons or spin–orbit coupling", "program": "dft", "known_error": "We have no test on such magnets, and in our tests on 44 magnetic insulators of 3d metals HSE06 missed the measured gap by 0.7 eV on average."}, "notes": ["The least direct gap is taken within one spin.", "HSE06's band edges were sought on its k-mesh, at points where the ground state's bands lie at or near their edges, and where its own levels pointed to a narrower gap. So a place that symmetry doesn't fix is usually taken from those bands, and is only rough.", "HSE06 with spin–orbit coupling isn't set up here for magnets.", "Spin–orbit coupling, which is left out, may change this gap.", "Coordinates of k are in the reciprocal axes of the conventional cell.", "The remaining notes are on the crystal's structure and ground state.", "Without a U, r²SCAN can turn an insulating oxide or halide with moments into a metal.", "r²SCAN can give a metal moments that are too large, or that the real one lacks, and can choose the wrong order."], "caution": "The crystal's structure or ground state is in some doubt; see the notes after the results.", "values": {"band_gap_eV": 0.56, "gap_type": "indirect", "valence_top_at": "A", "conduction_bottom_at": "near k = (0.32, 0.32, 0.43)", "least_direct_gap_eV": 0.82, "least_direct_gap_at": "near k = (0.38, −0.18, 0.32)", "band_gap_with_spin_orbit_eV": null, "sizes_of_the_largest_moments_within_atomic_spheres_μB": {"Hg": 0.34, "F": 0.19}}, "structure": {"cell": {"a": 5.402, "c": 4.763}, "sites": [["Li", "1a", 0, 0, 0], ["Hg", "1d", "1/3", "2/3", 0.5], ["Cd", "1e", "2/3", "1/3", 0], ["F", "6l", 0.0083, 0.3216, 0.2382]], "relaxed_in": "r²SCAN", "starting_structure": "a calculated one from the Alexandria database"}, "ground_state": {"method": "r²SCAN", "program": "dft", "energy_above_hull_meV_per_atom": 77, "band_gap_eV": 0.0, "band_gap_with_spin_orbit_eV": 0.0, "magnetic_order": "ferromagnetic", "kind_of_order_is_decided_in_this_method": false}, "notes_on_the_results": {"notes": ["Both edges belong to the minority spin.", "The structure was relaxed as a metal's, since r²SCAN leaves it no gap.", "The remaining notes are on the crystal's structure and ground state.", "The magnetic order is undecided, since the lowest states are too close to rank with confidence.", "A distortion to a lower symmetry strains the crystal by up to 1.4% and shifts atoms by up to 0.08 Å, which is averaged out in the structure that is given."]}, "run_times": {"this_property": ["HSE06 single point with band energies, 2 runs (9 atoms, 135 k-points, spin-polarised): 67 s (bands at 10 k-points) and 77 s (bands at 14 k-points) on 16 vCPUs (Intel Xeon)."]}}